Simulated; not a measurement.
{"formula": "Ho", "space_group": "P6_3/mmc", "property": "the thermal expansion, the Grüneisen parameter, and the volume and bulk modulus when warm", "method": {"name": "quasi-harmonic phonons, starting from the crystal as relaxed in r²SCAN", "program": "The DFT code; the learned potential PET-OMat", "settings": {"functional": "r2SCAN", "axes": false}, "run_in": "r²SCAN", "in_general": "Phonons at a few wavevectors are calculated with the crystal pulled and pushed, after relaxing it in the chosen functional. Grüneisen's relation gives the expansion, at the volume of 0 K. Further anharmonicity and magnetic disorder are left out. For 50 simple crystals at 300 K, PBEsol and r²SCAN were typically 5–10% off measurement, and one time in ten a quarter off (Adachi, 2009; Corruccini and Gniewek, 1961; others). The DFT code gives the forces and stresses. Our own scripts take the compliance and the phonons by finite differences, and sum over the modes. Learned potentials, on structures that they relaxed, usually guide the choice of wavevectors and swelling.", "caveats": ["Our PAW files hold the 4f electrons of Ho in the core, as those of a trivalent ion, so its 4f moments and levels are left out unless a method treats that shell by name."]}, "structure": {"cell": {"a": 3.575, "c": 5.717}, "sites": [["Ho", "2c", "1/3", "2/3", 0.25]], "relaxed_in": "r²SCAN", "starting_structure": "a measured one from the Crystallography Open Database"}, "values": {"mean_linear_thermal_expansion_at_300_K_by_r²SCAN_in_10⁻⁶/K": null, "mean_linear_thermal_expansion_from_300_to_1000_K_by_r²SCAN_in_10⁻⁶/K": null, "mean_Grüneisen_parameter_at_300_K_by_r²SCAN": null, "thermal_pressure_coefficient_at_300_K_by_r²SCAN_in_MPa/K": null, "Reuss_bulk_modulus_at_300_K_by_r²SCAN_in_GPa": null, "heat_capacity_at_constant_pressure_at_300_K_by_r²SCAN_in_J/(K·mol_of_atoms)": null, "volume_at_300_K_with_vibrations_by_r²SCAN_in_Å³_per_atom": null, "mean_linear_thermal_expansion_at_300_K_in_the_full_quasi-harmonic_approximation_by_r²SCAN_in_10⁻⁶/K": null, "share_of_the_positive_part_of_the_expansion_at_300_K_that_modes_with_a_negative_Grüneisen_parameter_cancel_by_r²SCAN_in_%": null}, "notes_on_the_results": {"notes": ["Thermal expansion, quasi-harmonic to first order, in the DFT code with r²SCAN. The expansion isn't settled, since in at least one of its runs a moment ended 0.3 μB from its value in the relaxed crystal, because either the moments are delicate or that run settled in another magnetic state."]}, "run_times": {"this_calculation": ["The learned potential PET-OMat, relaxation, and quasi-harmonic phonons in supercells (2-atom unit cell): 18 s on 4 vCPUs (AMD EPYC).", "r²SCAN single point, 5 runs (2 atoms, 4,332 k-points, spin-polarised): 23 to 26 s each on 4 vCPUs (AMD EPYC), summing to 2.0 min.", "Together these used 9.3 vCPU-minutes."]}}